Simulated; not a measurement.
{"formula": "KAgPuCl5", "space_group": "C2/c", "property": "refractive index and optical absorption", "method": {"name": "r²SCAN+rVV10 by independent particles, moved to HSE06's gap, without excitons, local fields, phonons or spin–orbit coupling", "program": "dft", "known_error": "We have no test on magnets, and in our tests on 54 other crystals with direct gaps over 1.2 eV, it missed the refractive index measured below the gap by 3% on average."}, "notes": ["Spin–orbit coupling, which is left out, splits a partly filled f shell, and may change the gap and this spectrum markedly.", "The onsets share the error of HSE06's gap. We have no test on such magnets, and in our tests on four magnetic dioxides of actinides HSE06 missed the measured gap by 0.3 eV on average.", "The remaining notes are on the crystal's structure and ground state.", "A partly filled 5f shell has several states in r²SCAN, and a calculation can end in one that is up to 0.1 eV per atom above the lowest, with another gap and another ranking of the magnetic orders.", "r²SCAN puts the filled 5f levels of plutonium too high and the empty ones too low, so the real gap may be much wider than r²SCAN's, as it was by 1.5 to 2 eV in our tests of three dioxides.", "With spin–orbit coupling a gap in r²SCAN+rVV10 is usually too narrow, so it needn't be nearer the real one than the gap without.", "r²SCAN+rVV10 can choose the wrong magnetic order, or give one to a crystal that really has none."], "caution": "Some of these results are doubtful; see the notes after them.", "values": {"refractive_index_at_long_wavelengths": 1.69, "electronic_permittivity": 2.85, "refractive_index_at_589_nm": 1.71, "refractive_index_at_589_nm_by_polarisation": {"at 33° from c": 1.7, "at 52° from a": 1.71, "along b": 1.72}, "birefringence_at_long_wavelengths": 0.019, "birefringence_at_589_nm": 0.019, "abbe_number": 40, "onset_of_direct_absorption_at_1_per_μm_eV": 3.52, "onset_above_band_gap_eV": 0.03, "onset_of_direct_absorption_at_10_per_μm_eV": 5.98, "direct_absorption_at_589_nm_per_μm": 0, "efficiency_of_an_ideal_solar_cell_0.5_μm_thick_by_direct_absorption_percent": 0.9}, "structure": {"cell": {"a": 8.529, "b": 12.079, "c": 9.712, "beta": 108.7}, "sites": [["K", "4e", 0, 0.3672, 0.25], ["Ag", "4e", 0, 0.6709, 0.25], ["Pu", "4a", 0, 0, 0], ["Cl", "4e", 0, 0.1057, 0.25], ["Cl", "8f", 0.1347, 0.1934, 0.6184], ["Cl", "8f", 0.1843, 0.4367, 0.9701]], "relaxed_in": "r²SCAN+rVV10", "starting_structure": "a calculated one from the Alexandria database"}, "ground_state": {"method": "r²SCAN+rVV10", "program": "dft", "energy_above_hull_meV_per_atom": 83, "magnetic_order": "ferromagnetic", "kind_of_order_is_decided_in_this_method": false}, "notes_on_the_results": {"notes": ["Every transition is moved up by 2.51 eV, which makes the least direct gap 3.50 eV, as in HSE06. That is also its band gap.", "The transition across r²SCAN+rVV10's least direct gap, at Γ, is forbidden or nearly so: its Kane energy 2|p|²/m is under 0.01 eV. No transition at that point up to 3.0 eV higher has a mean Kane energy of 1 eV.", "Some polarisation reaches 1 per μm at 3.50 eV, and at 4.09 eV all of them do, a spread of 0.59 eV. The first polarisation lies at 6° from c and the last along b, 90° apart. In between, the strongest absorption falls back to 0.22 per μm, at 3.98 eV.", "Up to 10 eV, the mean ε₂, smoothed by 0.1 eV, has a peak of 1.3 at 6.9 eV.", "The shift exceeds the gap that it corrects, so the strength of the absorption near the edge is uncertain. Where that absorption is strong, the index is uncertain too, even at long wavelengths. In a magnet one shift for all transitions is crude, and those within an ion's own shell, which colour many such crystals, are missing. With Pu, spin–orbit coupling could lower the edge by anything from almost nothing to about 1.2 eV, and no value from this spectrum is corrected for that. If p, d or f levels of Pu form a band edge, spin–orbit coupling mixes them, which can brighten a weak or forbidden transition, though not one that parity forbids, and can shrink the spread between polarisations. r²SCAN+rVV10 misplaces the f levels of Pu, so the transitions from or to them are unreliable.", "The remaining notes are on the crystal's structure and ground state.", "The ground state's moments on plutonium are the spins alone, without the orbital moments that spin–orbit coupling brings. The real moments on plutonium, and their order, may be quite different, or they may vanish.", "The magnetic order is undecided, since the lowest states are too close to rank with confidence."]}, "run_times": {"this_property": ["HSE06 single point with band energies, 2 runs (16 atoms, 18 k-points, bands at 6 k-points, spin-polarised): 12 min each on 16 vCPUs (Intel Xeon).", "PBEsol+U single point, 2 runs (16 atoms, 9 k-points, spin-polarised): 18 to 46 s each on 4 vCPUs (Intel Xeon).", "PBEsol+U search for the lowest filling of the orbitals (16 atoms, 9 k-points, spin-polarised, light settings): 2.2 min on 4 vCPUs (Intel Xeon).", "r²SCAN+rVV10 single point with independent-particle optics, 2 runs (16 atoms, 96 k-points, spin-polarised): 78 s (1 k-point for the optics, 50 empty bands) and 26 min (108 empty bands, k·p interpolation between the k-points) on 16 vCPUs.", "Together these used 14 vCPU-hours."]}}